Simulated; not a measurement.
{"formula": "Ca2Ag3AlSn4", "space_group": "P-4m2", "property": "Bader charges", "method": {"name": "r²SCAN, with Bader's analysis of the density", "program": "our DFT code", "known_error": "In our tests on over 100 crystals, our DFT code's and VASP's mean charges of an element differed by 0.01 e in the median, and by about 0.3 e at most, in perchlorates, where our DFT code's match a calculation with all the electrons."}, "notes": ["Sites are numbered by element in the order of the structure's list, and are given only where an element's atoms differ by 0.05 e or more.", "A Bader charge is not an oxidation state: in a salt it's usually smaller, and in an alloy it also counts how the atoms share the space.", "Our own script averages the atoms' charges, and gives any maximum of the density on a bond between two like atoms of a non-metal or metalloid to those atoms.", "Electrons between the atoms, as in an electride, count as an atom's unless the density has a maximum there.", "The values leave out spin–orbit coupling."], "structure": {"cell": {"a": 4.43, "c": 12.303}, "sites": [["Ca", "2g", 0, 0.5, 0.2495], ["Ag", "1a", 0, 0, 0], ["Ag", "2g", 0, 0.5, 0.6458], ["Al", "1b", 0.5, 0.5, 0], ["Sn", "1c", 0.5, 0.5, 0.5], ["Sn", "1d", 0, 0, 0.5], ["Sn", "2g", 0, 0.5, 0.8621]], "relaxed_in": "r²SCAN", "starting_structure": "a calculated one from the Alexandria database"}, "values": {"mean_charges_e": {"Ca": 1.44, "Ag": -0.59, "Al": 1.16, "Sn": -0.57}, "charges_of_unlike_sites_e": {"Ag1": -0.45, "Ag2": -0.66, "Sn1": -0.09, "Sn2": -0.1, "Sn3": -1.03}, "mean_basin_volumes_Å3": {"Ca": 15.9, "Ag": 24.8, "Al": 14.0, "Sn": 30.3}}, "ground_state": {"method": "r²SCAN", "program": "our DFT code", "energy_above_hull_meV_per_atom": 43, "magnetic_order": "none"}, "run_times": {"this_property": ["Our DFT code, r²SCAN single point with Bader charges (10 atoms, 384 k-points): 35 s on 4 vCPUs (AMD EPYC)."]}}